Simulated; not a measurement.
{"formula": "C16H12F5NO2", "space_group": "P2_1", "property": "electric field gradients and quadrupole couplings", "method": {"name": "r²SCAN+rVV10", "program": "dft", "known_error": "In our tests on 74 crystals, 83 quadrupole couplings of various elements lay typically 10% from the measured ones, and within 25% four times in five, though small ones can be far off."}, "notes": ["The gradients are for atoms at rest. Vzz is the tensor's principal value of largest size. A coupling is the size of eQVzz/h, for the isotope's tabulated quadrupole moment Q (Stone, IAEA, INDC(NDS)-0833, 2021). A site's number counts its element's sites in the structure's order.", "Our tests had no ²H, and no ¹⁴N in a molecule. Where water or a CH₃, NH₃ or NH₄ group turns, a measured coupling is an average, and can be far smaller.", "The remaining notes are on the crystal's structure and ground state.", "In a crystal of molecules, the gap in r²SCAN+rVV10 was typically 35 to 45% narrower than by G₀W₀ in our tests."], "caution": "Some of these results are doubtful; see the notes after them.", "structure": {"cell": {"a": 4.701, "b": 10.259, "c": 14.524, "beta": 96.96}, "sites": [["C", "2a", -0.0106, 0, 0.2805], ["C", "2a", 0.0332, 0.1264, 0.4282], ["C", "2a", 0.0899, 0.1403, 0.9722], ["C", "2a", 0.0976, 0.116, 0.3369], ["C", "2a", 0.1194, 0.2133, 0.1367], ["C", "2a", 0.1304, 0.6671, 0.3944], ["C", "2a", 0.1385, 0.2297, 0.4841], ["C", "2a", 0.1579, 0.1466, 0.8821], ["C", "2a", 0.2152, 0.2221, 0.042], ["C", "2a", 0.2655, 0.2132, 0.3027], ["C", "2a", 0.318, 0.3221, 0.4503], ["C", "2a", 0.3549, 0.2385, 0.8598], ["C", "2a", 0.3813, 0.3156, 0.3597], ["C", "2a", 0.4085, 0.3146, 0.0173], ["C", "2a", 0.434, 0.9172, 0.6774], ["C", "2a", 0.4779, 0.3236, 0.9275], ["H", "2a", 0.0552, 0.4203, 0.6739], ["H", "2a", 0.0597, 0.5659, 0.3862], ["H", "2a", 0.0976, 0.5514, 0.5457], ["H", "2a", 0.1658, 0.7066, 0.3273], ["H", "2a", 0.1448, 0.9679, 0.2353], ["H", "2a", 0.2082, 0.523, 0.7643], ["H", "2a", 0.2335, 0.8753, 0.6952], ["H", "2a", 0.3294, 0.6718, 0.4417], ["H", "2a", 0.4074, 0.3994, 0.496], ["H", "2a", 0.3811, 0.9937, 0.6261], ["H", "2a", 0.4583, 0.4616, 0.2594], ["H", "2a", 0.4663, 0.7206, 0.8041], ["O", "2a", 0.0839, 0.2473, 0.5729], ["O", "2a", 0.1385, 0.7071, 0.8569], ["N", "2a", 0.326, 0.2117, 0.2091], ["F", "2a", 0.0396, 0.0635, 0.8181], ["F", "2a", 0.0967, 0.5494, 1.0093], ["F", "2a", 0.3387, 0.9142, 0.0946], ["F", "2a", 0.4255, 0.2451, 0.774], ["F", "2a", 0.5244, 0.4014, 0.0788]], "relaxed_in": "r²SCAN+rVV10", "starting_structure": "a measured one from the Crystallography Open Database"}, "values": {"sites": {"C1": {"Vzz_1e21_V_per_m2": 0.99, "asymmetry": 0.57}, "C2": {"Vzz_1e21_V_per_m2": 1.51, "asymmetry": 0.12}, "C3": {"Vzz_1e21_V_per_m2": 3.83, "asymmetry": 0.74}, "C4": {"Vzz_1e21_V_per_m2": 2.93, "asymmetry": 0.18}, "C5": {"Vzz_1e21_V_per_m2": 2.7, "asymmetry": 0.25}, "C6": {"Vzz_1e21_V_per_m2": 4.53, "asymmetry": 0.04}, "C7": {"Vzz_1e21_V_per_m2": -3.6, "asymmetry": 0.12}, "C8": {"Vzz_1e21_V_per_m2": 4.27, "asymmetry": 0.36}, "C9": {"Vzz_1e21_V_per_m2": 0.74, "asymmetry": 0.33}, "C10": {"Vzz_1e21_V_per_m2": 2.29, "asymmetry": 0.95}, "C11": {"Vzz_1e21_V_per_m2": 1.51, "asymmetry": 0.43}, "C12": {"Vzz_1e21_V_per_m2": 4.0, "asymmetry": 0.6}, "C13": {"Vzz_1e21_V_per_m2": 2.83, "asymmetry": 0.27}, "C14": {"Vzz_1e21_V_per_m2": 3.78, "asymmetry": 0.74}, "C15": {"Vzz_1e21_V_per_m2": 0.77, "asymmetry": 0.25}, "C16": {"Vzz_1e21_V_per_m2": 4.32, "asymmetry": 0.34}, "H1": {"Vzz_1e21_V_per_m2": 2.75, "asymmetry": 0.05, "isotope": "2H", "quadrupole_coupling_size_MHz": 0.19, "highest_NQR_line_MHz": 0.145}, "H2": {"Vzz_1e21_V_per_m2": 2.69, "asymmetry": 0.09, "isotope": "2H", "quadrupole_coupling_size_MHz": 0.186, "highest_NQR_line_MHz": 0.144}, "H3": {"Vzz_1e21_V_per_m2": 2.93, "asymmetry": 0.1, "isotope": "2H", "quadrupole_coupling_size_MHz": 0.202, "highest_NQR_line_MHz": 0.157}, "H4": {"Vzz_1e21_V_per_m2": 2.81, "asymmetry": 0.09, "isotope": "2H", "quadrupole_coupling_size_MHz": 0.194, "highest_NQR_line_MHz": 0.15}, "H5": {"Vzz_1e21_V_per_m2": 2.8, "asymmetry": 0.04, "isotope": "2H", "quadrupole_coupling_size_MHz": 0.194, "highest_NQR_line_MHz": 0.147}, "H6": {"Vzz_1e21_V_per_m2": 2.79, "asymmetry": 0.04, "isotope": "2H", "quadrupole_coupling_size_MHz": 0.193, "highest_NQR_line_MHz": 0.146}, "H7": {"Vzz_1e21_V_per_m2": 2.73, "asymmetry": 0.04, "isotope": "2H", "quadrupole_coupling_size_MHz": 0.188, "highest_NQR_line_MHz": 0.143}, "H8": {"Vzz_1e21_V_per_m2": 2.67, "asymmetry": 0.08, "isotope": "2H", "quadrupole_coupling_size_MHz": 0.185, "highest_NQR_line_MHz": 0.143}, "H9": {"Vzz_1e21_V_per_m2": 2.88, "asymmetry": 0.08, "isotope": "2H", "quadrupole_coupling_size_MHz": 0.199, "highest_NQR_line_MHz": 0.153}, "H10": {"Vzz_1e21_V_per_m2": 2.83, "asymmetry": 0.04, "isotope": "2H", "quadrupole_coupling_size_MHz": 0.195, "highest_NQR_line_MHz": 0.148}, "H11": {"Vzz_1e21_V_per_m2": 2.79, "asymmetry": 0.03, "isotope": "2H", "quadrupole_coupling_size_MHz": 0.193, "highest_NQR_line_MHz": 0.146}, "H12": {"Vzz_1e21_V_per_m2": 3.0, "asymmetry": 0.21, "isotope": "2H", "quadrupole_coupling_size_MHz": 0.207, "highest_NQR_line_MHz": 0.166}, "O1": {"Vzz_1e21_V_per_m2": 17.4, "asymmetry": 0.71, "isotope": "17O", "quadrupole_coupling_size_MHz": 10.8, "highest_NQR_line_MHz": 2.99}, "O2": {"Vzz_1e21_V_per_m2": -14.5, "asymmetry": 0.37, "isotope": "17O", "quadrupole_coupling_size_MHz": 9.0, "highest_NQR_line_MHz": 2.63}, "N": {"Vzz_1e21_V_per_m2": -6.89, "asymmetry": 0.41, "Vzz_axis": "along b", "isotope": "14N", "quadrupole_coupling_size_MHz": 3.4, "highest_NQR_line_MHz": 2.9}, "F1": {"Vzz_1e21_V_per_m2": 29.2, "asymmetry": 0.12}, "F2": {"Vzz_1e21_V_per_m2": 28.7, "asymmetry": 0.17}, "F3": {"Vzz_1e21_V_per_m2": 29.1, "asymmetry": 0.12}, "F4": {"Vzz_1e21_V_per_m2": 29.0, "asymmetry": 0.15}, "F5": {"Vzz_1e21_V_per_m2": 28.9, "asymmetry": 0.1}}}, "ground_state": {"method": "r²SCAN+rVV10", "program": "dft", "energy_above_hull_meV_per_atom": 332, "magnetic_order": "none"}, "notes_on_the_results": {"notes": ["By Löwdin's projections, N's p orbital along the axis of Vzz holds 1.58 electrons, and the two across it 1.25 each on average. These counts move charge from anions to cations, so they compare only between sites with like neighbours, and to about 0.03 electron. In our tests such counts followed large changes of a gradient, but not always those of about 10%.", "Where the asymmetry is near 1, Vzz's sign and axis say little.", "The remaining notes are on the crystal's structure and ground state.", "Its volume ends 6% smaller than in the measured structure from which it began. The calculation leaves out thermal and zero-point expansion."]}, "run_times": {"this_property": ["r²SCAN+rVV10 single point with electric field gradients (72 atoms, 72 k-points): 55 s on 16 vCPUs (Intel Xeon).", "r²SCAN+rVV10 single point (72 atoms, 72 k-points): 60 s on 16 vCPUs (AMD EPYC).", "Together these used 31 vCPU-minutes."]}}